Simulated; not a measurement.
{"material": "LaScO₃/PbZr₀.₇₅Hf₀.₂₅O₃ on PrScO₃(001)", "family": "junctions of perovskite oxides", "design": {"substrate": "PrScO3", "face": "001", "first": "LaScO3", "second": "PbZr0.75Hf0.25O3"}, "junction": "LaScO₃/PbZr₀.₇₅Hf₀.₂₅O₃ on PrScO₃(001)", "structure": "perovskite", "substrate": "PrScO₃", "face": "(001)", "method": {"program": "dft", "version": "0.2.0 for most permittivities and relaxations of superlattices", "settings": "PAW at 520 eV. Each layer is relaxed in r²SCAN as a strained bulk crystal. Its band edges are those of a dielectric-dependent hybrid, which is PBE0 with its share of exact exchange set once to the inverse of the layer's electronic permittivity in r²SCAN. r²SCAN adds the shifts from a finer k-mesh and from spin–orbit coupling. The potentials at the atoms of an r²SCAN superlattice line up the two layers, whose middles are held while the interfaces relax, and the barriers are the mean of its two interfaces'."}, "check_against_measurements": {"summary": "The barrier for holes was compared with five measured junctions (Schafranek et al., 2011; Treske et al., 2015; Baniecki et al., 2017; Kim et al., 2019; Hoffmann et al., 2026), which are too few for a verdict. Two of the five are photoemission values that their authors think 0.3 and 0.4 eV too small, and two more junctions were left out since laboratories disagree. Its mean error was 0.58 eV in a value, more than the measured values' mean size of 0.34 eV, and 0.43 eV in a change between two junctions, which beats predicting no change (0.73 eV) only through one of the five. Two barriers calculated as 1.1 eV were measured as 0.16 and 0.30 eV, and one calculated as −0.54 eV as 0.15 eV. HSE06, which hadn't been chosen beforehand, did better on the same five, with 0.37 eV in a value and 0.16 eV in a change. The barrier for electrons did worse than predicting no change, with a mean error of 1.2 eV on six junctions, whose values were derived from valence offsets and gaps, or from tunnelling fits that their authors call underestimates (Kim et al., 2017 and 2019; Cho et al., 2021). Alloys and the gaps are unchecked.", "properties": {"barrier for holes": {"bar": "missed, with too few cases, an error in a change of 0.43 eV, against a bar of 0.35 and 0.73 for predicting no change, and an error in a value of 0.58 eV, against a bar of 0.17", "least_change_taken_as_resolved": "0.75 eV"}}, "failed": {"barrier for electrons": "an error in a change of 0.83 eV, against a bar of 0.13 and 0.27 for predicting no change"}}, "warnings": "An alloy is one small ordered cell, the interfaces are undoped, and the atoms don't vibrate. Whether a layer could be grown, or would relax its strain, separate or take another structure, is untested. Each bulk layer keeps a centre of inversion, so a ferroelectric is calculated unpolarised. The superlattice's free planes can polarise. In five junctions with a titanate, barring their moves in the plane changed the r²SCAN line-up by up to 0.05 eV. Relaxed in the DFT code's r²SCAN, eleven alloys' lattice constants lay from 0.1% below to 0.8% above the interpolated ones, so an alloy's strains can be out by that much. Two B cations in equal amounts are in rock-salt order, whose gap may be far from a random alloy's. The layers share an AO plane at one interface and a BO₂ plane at the other, and the barriers are the mean of the two. Those planes leave no charge even where the cations' valences differ, so any electron gas is left out.", "definitions": "The barrier for electrons is the second layer's conduction edge less the first's, and that for holes is the first's valence edge less the second's. Of the four methods, the last is the result, and the only one that the check against measurements speaks of. The substrate only sets the lattice in the plane. Strain is positive under tension, against a lattice that in an alloy is interpolated linearly between calculated ones.", "barriers_from_the_first_layer_into_the_second_eV": {"r²SCAN": {"electrons": -1.678, "holes": -0.235}, "HSE06": {"electrons": -2.198, "holes": -0.506}, "dielectric-dependent hybrid": {"electrons": -2.282, "holes": -0.685}, "that hybrid with spin–orbit coupling": {"electrons": -2.611, "holes": -0.669}}, "calculated_alignment": "straddling (type I)", "layers": [{"material": "LaScO₃", "is_an_ordered_model_of_an_alloy": false, "strains_along_the_cell_vectors_in_the_plane_percent": [-0.44, -0.44], "principal_strains_in_the_plane_percent": [-0.44, -0.44], "strain_along_the_growth_percent": 0.24, "mean_bonds_A": {"Sc–O": 2.1}, "mean_B_O_B_angles_degrees": {"in the plane": 149.2, "across the plane": 148.1}, "electronic_permittivity_r2scan": 4.64, "share_of_exact_exchange": 0.216, "orbitals_of_the_edges_r2scan": {"valence": {"O 2p": 0.96, "La 5p": 0.011, "La 5d": 0.019, "La 4f": 0.006}, "conduction": {"O 2p": 0.023, "Sc 3d": 0.63, "La 5d": 0.101, "La 4f": 0.246}}, "gap_eV": {"r²SCAN": 4.45, "HSE06": 5.788, "dielectric-dependent hybrid": 6.184, "that hybrid with spin–orbit coupling": 6.182}, "structure_before_relaxing_A": {"symbols": ["O", "O", "O", "O", "O", "O", "O", "O", "O", "O", "O", "O", "Sc", "Sc", "Sc", "Sc", "La", "La", "La", "La"], "cell": [[5.708, 0.0, 0.0], [0.0, 5.708, 0.0], [0.0, 0.0, 8.128286]], "positions": [[1.2843, 1.5697, -0.203224], [4.1383, 1.2843, 0.203224], [1.5697, 4.4237, -0.203224], [4.4237, 4.1383, 0.203224], [0.285376, 0.0, 2.032071], [2.568624, 2.854, 2.032071], [1.2843, 1.5697, 4.267367], [4.1383, 1.2843, 3.860918], [1.5697, 4.4237, 4.267367], [4.4237, 4.1383, 3.860918], [-0.285376, 0.0, 6.096214], [3.139376, 2.854, 6.096214], [0.0, 0.0, 0.0], [2.854, 2.854, 0.0], [0.0, 0.0, 4.064143], [2.854, 2.854, 4.064143], [2.854, 0.0, 2.032071], [0.0, 2.854, 2.032071], [2.854, 0.0, 6.096214], [0.0, 2.854, 6.096214]]}, "structure_after_relaxing_A": {"symbols": ["O", "O", "O", "O", "O", "O", "O", "O", "O", "O", "O", "O", "Sc", "Sc", "Sc", "Sc", "La", "La", "La", "La"], "cell": [[5.708, 0.0, 0.0], [0.0, 5.708, 0.0], [0.0, 0.0, 8.126679]], "positions": [[1.174889, 1.684904, 7.70245], [4.028889, 1.169096, 0.424229], [1.679111, 4.538904, 7.70245], [4.533111, 4.023096, 0.424229], [0.555713, 0.16863, 2.03167], [2.298287, 3.02263, 2.03167], [1.174889, 1.684904, 4.487568], [4.028889, 1.169096, 3.639111], [1.679111, 4.538904, 4.487568], [4.533111, 4.023096, 3.639111], [5.152287, -0.16863, 6.095009], [3.409713, 2.68537, 6.095009], [0.0, -0.0, -0.0], [2.854, 2.854, -0.0], [0.0, -0.0, 4.063339], [2.854, 2.854, 4.063339], [2.910232, -0.225683, 2.03167], [-0.056232, 2.628317, 2.03167], [2.797768, 0.225683, 6.095009], [0.056232, 3.079683, 6.095009]]}}, {"material": "PbZr₀.₇₅Hf₀.₂₅O₃", "is_an_ordered_model_of_an_alloy": true, "strains_along_the_cell_vectors_in_the_plane_percent": [-2.23, -2.23], "principal_strains_in_the_plane_percent": [-2.23, -2.23], "strain_along_the_growth_percent": 2.35, "mean_bonds_A": {"Zr–O": 2.093, "Hf–O": 2.079}, "mean_B_O_B_angles_degrees": {"in the plane": 154.5, "across the plane": 164.9}, "electronic_permittivity_r2scan": 5.92, "share_of_exact_exchange": 0.169, "orbitals_of_the_edges_r2scan": {"valence": {"O 2p": 0.757, "Pb 6s": 0.234}, "conduction": {"O 2s": 0.14, "O 2p": 0.036, "Zr 4s": 0.009, "Zr 4d": 0.037, "Hf 5d": 0.011, "Pb 6p": 0.76}}, "gap_eV": {"r²SCAN": 2.537, "HSE06": 3.084, "dielectric-dependent hybrid": 3.217, "that hybrid with spin–orbit coupling": 2.901}, "structure_before_relaxing_A": {"symbols": ["O", "O", "O", "O", "O", "O", "O", "O", "O", "O", "O", "O", "Zr", "Zr", "Zr", "Hf", "Pb", "Pb", "Pb", "Pb"], "cell": [[5.708, 0.0, 0.0], [0.0, 5.708, 0.0], [0.0, 0.0, 8.36831]], "positions": [[1.2843, 1.5697, -0.209212], [4.1383, 1.2843, 0.209212], [1.5697, 4.4237, -0.209212], [4.4237, 4.1383, 0.209212], [0.285394, 0.0, 2.092077], [2.568606, 2.854, 2.092077], [1.5697, 1.2843, 4.393367], [4.4237, 1.5697, 3.974943], [1.2843, 4.1383, 4.393367], [4.1383, 4.4237, 3.974943], [-0.285394, 0.0, 6.276232], [3.139394, 2.854, 6.276232], [0.0, 0.0, 0.0], [2.854, 2.854, 0.0], [0.0, 0.0, 4.184155], [2.854, 2.854, 4.184155], [2.854, 0.0, 2.092077], [0.0, 2.854, 2.092077], [2.854, 0.0, 6.276232], [0.0, 2.854, 6.276232]]}, "structure_after_relaxing_A": {"symbols": ["O", "O", "O", "O", "O", "O", "O", "O", "O", "O", "O", "O", "Zr", "Zr", "Zr", "Hf", "Pb", "Pb", "Pb", "Pb"], "cell": [[5.708, 0.0, 0.0], [0.0, 5.708, 0.0], [0.041907, -0.049826, 8.450058]], "positions": [[1.162735, 1.684527, 8.24251], [3.955369, 1.102276, 0.001991], [1.794539, 4.555897, 8.448067], [4.587173, 3.973647, 0.207547], [0.212559, 0.186382, 2.112276], [2.66987, 2.646246, 2.123256], [1.739285, 1.120683, 4.434536], [4.601627, 1.712049, 4.220407], [1.148281, 3.946125, 4.229651], [4.010622, 4.53749, 4.015522], [5.537348, -0.236208, 6.337782], [3.080037, 3.011928, 6.326802], [-0.0, -0.0, 0.0], [2.854, 2.854, -0.0], [0.020954, -0.024913, 4.225029], [2.874954, 2.829087, 4.225029], [2.803971, 0.049618, 2.084177], [0.069086, 2.781482, 2.153346], [2.945936, -0.099444, 6.36588], [-0.027179, 2.876692, 6.296711]]}}], "superlattice": {"thicknesses_A": {"LaScO₃": 22.3, "PbZr₀.₇₅Hf₀.₂₅O₃": 27.5}, "atoms_held": [1, 3, 6, 8, 11, 14, 17, 20, 23, 26, 29, 31, 34, 36, 39, 42, 45, 48, 51, 53, 56, 59, 63, 66, 70, 73, 76, 79, 82, 85, 89, 92, 95, 98, 102, 105, 108, 111, 115, 118], "structure_before_relaxing_A": {"symbols": ["O", "O", "O", "O", "O", "O", "O", "O", "O", "O", "O", "O", "O", "O", "O", "O", "O", "O", "O", "O", "O", "O", "O", "O", "O", "O", "O", "O", "O", "O", "O", "O", "O", "Sc", "Sc", "Sc", "Sc", "Sc", "Sc", "Sc", "Sc", "Sc", "Sc", "Sc", "La", "La", "La", "La", "La", "La", "La", "La", "La", "La", "La", "O", "O", "O", "O", "O", "O", "O", "O", "O", "O", "O", "O", "O", "O", "O", "O", "O", "O", "O", "O", "O", "O", "O", "O", "O", "O", "O", "O", "O", "O", "O", "O", "O", "O", "O", "O", "O", "O", "O", "Zr", "Zr", "Zr", "Zr", "Zr", "Zr", "Zr", "Zr", "Zr", "Zr", "Hf", "Hf", "Hf", "Pb", "Pb", "Pb", "Pb", "Pb", "Pb", "Pb", "Pb", "Pb", "Pb", "Pb", "Pb", "Pb"], "cell": [[5.708, 0.0, 0.0], [0.0, 5.708, 0.0], [0.136198, -0.161934, 49.811056]], "positions": [[1.311087, 1.52297, 49.386827], [1.174889, 1.684904, 7.70245], [1.174889, 1.684904, 15.829129], [4.028889, 1.169096, 8.550908], [4.028889, 1.169096, 16.677587], [1.815309, 4.376969, 49.386827], [1.679111, 4.538904, 7.70245], [1.679111, 4.538904, 15.829129], [4.533111, 4.023096, 8.550908], [4.533111, 4.023096, 16.677587], [0.555713, 0.16863, 2.03167], [0.555713, 0.16863, 10.158349], [0.555713, 0.16863, 18.285028], [2.298287, 3.02263, 2.03167], [2.298287, 3.02263, 10.158349], [2.298287, 3.02263, 18.285028], [1.174889, 1.684904, 4.487568], [1.174889, 1.684904, 12.614247], [1.174889, 1.684904, 20.740926], [4.028889, 1.169096, 3.639111], [4.028889, 1.169096, 11.76579], [4.028889, 1.169096, 19.892469], [1.679111, 4.538904, 4.487568], [1.679111, 4.538904, 12.614247], [1.679111, 4.538904, 20.740926], [4.533111, 4.023096, 3.639111], [4.533111, 4.023096, 11.76579], [4.533111, 4.023096, 19.892469], [5.152287, 5.53937, 6.095009], [5.152287, 5.53937, 14.221688], [3.409713, 2.68537, 6.095009], [3.409713, 2.68537, 14.221688], [3.409713, 2.68537, 22.348367], [0.0, 0.0, 0.0], [5.708, 0.0, 8.126679], [5.708, 0.0, 16.253358], [2.854, 2.854, 8.126679], [2.854, 2.854, 16.253358], [5.708, 0.0, 4.063339], [5.708, 0.0, 12.190018], [5.708, 0.0, 20.316697], [2.854, 2.854, 4.063339], [2.854, 2.854, 12.190018], [2.854, 2.854, 20.316697], [2.910232, 5.482317, 2.03167], [2.910232, 5.482317, 10.158349], [2.910232, 5.482317, 18.285028], [5.651768, 2.628317, 2.03167], [5.651768, 2.628317, 10.158349], [5.651768, 2.628317, 18.285028], [2.797768, 0.225683, 6.095009], [2.797768, 0.225683, 14.221688], [0.056232, 3.079683, 6.095009], [0.056232, 3.079683, 14.221688], [5.764232, 3.079683, 22.348367], [1.131305, 1.721897, 24.253334], [1.173212, 1.672071, 32.703392], [1.215119, 1.622245, 41.15345], [3.965846, 1.08982, 24.462873], [4.007753, 1.039994, 32.912931], [4.04966, 0.990168, 41.362989], [3.955369, 1.102276, 0.001991], [1.763109, 4.593267, 24.458891], [1.805016, 4.543441, 32.908949], [1.846923, 4.493615, 41.359007], [4.59765, 3.961191, 24.668429], [4.639557, 3.911365, 33.118487], [4.681464, 3.861539, 41.568545], [4.587173, 3.973647, 0.207547], [0.223036, 0.173926, 26.573158], [0.264943, 0.1241, 35.023216], [0.30685, 0.074274, 43.473274], [2.680347, 2.63379, 26.584138], [2.722254, 2.583964, 35.034196], [2.764161, 2.534138, 43.484254], [1.749762, 1.108227, 28.895418], [1.791669, 1.058401, 37.345476], [1.833576, 1.008575, 45.795534], [4.612104, 1.699593, 28.681289], [4.654011, 1.649767, 37.131347], [4.695918, 1.599941, 45.581405], [1.158758, 3.933669, 28.690533], [1.200665, 3.883843, 37.140591], [1.242572, 3.834017, 45.590649], [4.021099, 4.525034, 28.476404], [4.063006, 4.475208, 36.926462], [4.104913, 4.425382, 45.37652], [5.505918, 5.509162, 22.348606], [5.547825, 5.459336, 30.798664], [5.589732, 5.40951, 39.248722], [5.631639, 5.359684, 47.69878], [3.090514, 2.999472, 30.787684], [3.132421, 2.949646, 39.237742], [3.174328, 2.89982, 47.6878], [5.718477, -0.012456, 24.460882], [5.760384, -0.062282, 32.91094], [5.802291, -0.112108, 41.360998], [2.864477, 2.841544, 24.460882], [2.906384, 2.791718, 32.91094], [2.948291, 2.741892, 41.360998], [2.854, 2.854, 0.0], [5.739431, -0.037369, 28.685911], [5.781338, -0.087195, 37.135969], [5.823245, -0.137021, 45.586027], [2.885431, 2.816631, 28.685911], [2.927338, 2.766805, 37.135969], [2.969245, 2.716979, 45.586027], [2.814448, 0.037162, 26.545059], [2.856355, -0.012664, 34.995117], [2.898262, -0.06249, 43.445175], [0.079563, 2.769026, 26.614228], [0.12147, 2.7192, 35.064286], [0.163377, 2.669374, 43.514344], [2.914506, -0.062074, 22.376704], [2.956413, 5.5961, 30.826762], [2.99832, 5.546274, 39.27682], [3.040227, 5.496448, 47.726878], [5.691298, 2.864236, 30.757593], [5.733205, 2.81441, 39.207651], [5.775112, 2.764584, 47.657709]]}, "structure_after_relaxing_A": {"symbols": ["O", "O", "O", "O", "O", "O", "O", "O", "O", "O", "O", "O", "O", "O", "O", "O", "O", "O", "O", "O", "O", "O", "O", "O", "O", "O", "O", "O", "O", "O", "O", "O", "O", "Sc", "Sc", "Sc", "Sc", "Sc", "Sc", "Sc", "Sc", "Sc", "Sc", "Sc", "La", "La", "La", "La", "La", "La", "La", "La", "La", "La", "La", "O", "O", "O", "O", "O", "O", "O", "O", "O", "O", "O", "O", "O", "O", "O", "O", "O", "O", "O", "O", "O", "O", "O", "O", "O", "O", "O", "O", "O", "O", "O", "O", "O", "O", "O", "O", "O", "O", "O", "Zr", "Zr", "Zr", "Zr", "Zr", "Zr", "Zr", "Zr", "Zr", "Zr", "Hf", "Hf", "Hf", "Pb", "Pb", "Pb", "Pb", "Pb", "Pb", "Pb", "Pb", "Pb", "Pb", "Pb", "Pb", "Pb"], "cell": [[5.708, 0.0, 0.0], [0.0, 5.708, 0.0], [0.136198, -0.161934, 49.811056]], "positions": [[1.237549, 1.598897, 49.61731], [1.174889, 1.684904, 7.70245], [1.174639, 1.687352, 15.827693], [4.028889, 1.169096, 8.550908], [4.02581, 1.163534, 16.670864], [1.900509, 4.463639, 49.632241], [1.679111, 4.538904, 7.70245], [1.681724, 4.53991, 15.831712], [4.533111, 4.023096, 8.550908], [4.534794, 4.025622, 16.682628], [0.513209, 0.15724, 2.04634], [0.555713, 0.16863, 10.158349], [0.553459, 0.164952, 18.280578], [2.336689, 2.991559, 2.033146], [2.298287, 3.02263, 10.158349], [2.321301, 3.016691, 18.281104], [1.171128, 1.689212, 4.481446], [1.174889, 1.684904, 12.614247], [1.096485, 1.757156, 20.653932], [4.02582, 1.175052, 3.655044], [4.028889, 1.169096, 11.76579], [4.040782, 1.186046, 19.867433], [1.681526, 4.543025, 4.474058], [1.679111, 4.538904, 12.614247], [1.641503, 4.501705, 20.662213], [4.527607, 4.022895, 3.656373], [4.533111, 4.023096, 11.76579], [4.529659, 4.029536, 19.950664], [5.150587, 5.537543, 6.100497], [5.152287, 5.53937, 14.221688], [3.407448, 2.685572, 6.100131], [3.409713, 2.68537, 14.221688], [3.354834, 2.826449, 22.396204], [0.025826, -0.040441, -0.013623], [5.708, 0.0, 8.126679], [5.706892, 0.004048, 16.25206], [2.854, 2.854, 8.126679], [2.859483, 2.850823, 16.252852], [5.69569, -0.002072, 4.0675], [5.708, 0.0, 12.190018], [5.719869, 0.018868, 20.301071], [2.861714, 2.856201, 4.08157], [2.854, 2.854, 12.190018], [2.843655, 2.823144, 20.311897], [2.883647, 5.494574, 2.041181], [2.910232, 5.482317, 10.158349], [2.910112, 5.472793, 18.282519], [5.652373, 2.617777, 2.038573], [5.651768, 2.628317, 10.158349], [5.662617, 2.641547, 18.301029], [2.796259, 0.224059, 6.09683], [2.797768, 0.225683, 14.221688], [0.055403, 3.078797, 6.096641], [0.056232, 3.079683, 14.221688], [5.760534, 3.099432, 22.293813], [1.129886, 1.743868, 24.129241], [1.173212, 1.672071, 32.703392], [1.218448, 1.621764, 41.14253], [3.998135, 1.138517, 24.753429], [4.007753, 1.039994, 32.912931], [4.054021, 0.993815, 41.381863], [4.058608, 1.239891, 0.431386], [1.64414, 4.490308, 24.116061], [1.805016, 4.543441, 32.908949], [1.85925, 4.504859, 41.346174], [4.611233, 3.974655, 24.646824], [4.639557, 3.911365, 33.118487], [4.681998, 3.863026, 41.553207], [4.480111, 4.076562, 0.445831], [0.317005, -0.148904, 26.575042], [0.264943, 0.1241, 35.023216], [0.344062, 0.07258, 43.46825], [2.578264, 2.89132, 26.577645], [2.722254, 2.583964, 35.034196], [2.743479, 2.560417, 43.477115], [1.763616, 1.08744, 28.806986], [1.791669, 1.058401, 37.345476], [1.793971, 1.059214, 45.831851], [4.568266, 1.663017, 28.612252], [4.654011, 1.649767, 37.131347], [4.705414, 1.615343, 45.438418], [1.13418, 3.917824, 28.826517], [1.200665, 3.883843, 37.140591], [1.291284, 3.884657, 45.643462], [4.022466, 4.516824, 28.480015], [4.063006, 4.475208, 36.926462], [4.087557, 4.44752, 45.418222], [5.326246, 5.572975, 22.403453], [5.518435, 5.474291, 30.800058], [5.589732, 5.40951, 39.248722], [5.51154, 5.698924, 47.685644], [3.10071, 2.986591, 30.783145], [3.132421, 2.949646, 39.237742], [3.267625, 2.789471, 47.676075], [5.694356, 0.058847, 24.444102], [5.760384, -0.062282, 32.91094], [5.803766, -0.116873, 41.363951], [2.904183, 2.863917, 24.433884], [2.906384, 2.791718, 32.91094], [2.948381, 2.742967, 41.357194], [2.817206, 2.833759, -0.046203], [5.745602, -0.019694, 28.682012], [5.781338, -0.087195, 37.135969], [5.807927, -0.164052, 45.604229], [2.864004, 2.824736, 28.668663], [2.927338, 2.766805, 37.135969], [2.988539, 2.705305, 45.574646], [2.832721, -0.022209, 26.634595], [2.856355, -0.012664, 34.995117], [2.886716, -0.071625, 43.428292], [0.071412, 2.976077, 26.581228], [0.12147, 2.7192, 35.064286], [0.179295, 2.641745, 43.506874], [2.821677, 0.084597, 22.262838], [2.964821, 5.591457, 30.837042], [2.99832, 5.546274, 39.27682], [3.022429, 5.444601, 47.669761], [5.668362, 2.876547, 30.764094], [5.733205, 2.81441, 39.207651], [5.829442, 2.488515, 47.643507]]}}, "run_times": ["r²SCAN relaxation of a strained layer in the DFT code, 4 runs (20 atoms): 29 to 76 s each on 16 vCPUs (AMD EPYC).", "r²SCAN bands and permittivity of a strained layer in the DFT code, 2 runs (20 atoms): 74 to 182 s each on 16 vCPUs (AMD EPYC, Intel Xeon).", "r²SCAN, HSE06, dielectric-dependent hybrid and spin–orbit levels of a strained layer in the DFT code, 2 runs (20 atoms): 174 to 205 s each on 16 vCPUs (AMD EPYC).", "r²SCAN relaxation of the superlattice (120 atoms): 329 s on 16 vCPUs (AMD EPYC)."]}